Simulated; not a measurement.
{"formula": "Nb5Pt3", "space_group": "Cmmm", "property": "relaxed structure and formation energy", "method": {"name": "r²SCAN", "program": "dft", "known_error": "On alloys and other crystals with few anions or none in our tests, it missed measured formation enthalpies by 0.05 eV per atom and volumes by 1.5% on average. Its competing phases and elements may have used any of our builds. Put on one zero, their energies agreed within 0.13 meV per atom in nine of ten, but about one magnetic run in fifty ended in another state."}, "notes": ["A learned potential took the relaxation's first steps, and DFT finished it. No distortion of lower symmetry was looked for, except any that an order of spins or orbitals brings, so the crystal may be unstable against one.", "The values with spin–orbit coupling rest on a further run, with no atom moved. All the others leave it out.", "The hull is built from a list of measured and predicted phases of these elements, in the same method. Most of those were relaxed by a learned potential and then loosely by DFT, which in a few left the potential's cell as it was.", "In our tests the cohesive energies of 22 transition metals missed by 0.4 eV per atom on average, and a compound carries its elements' errors in proportion.", "The states at the Fermi level are averaged over about 0.1 eV.", "A label such as Nb1 counts that element's sites, in the structure's order.", "The formation energy is relative to bcc Nb and fcc Pt.", "Our list of phases has no other structure of this formula, so none was compared."], "structure": {"cell": {"a": 7, "b": 8.813, "c": 4.359}, "sites": [["Nb", "2a", 0, 0, 0], ["Nb", "4e", 0.25, 0.25, 0], ["Nb", "4j", 0, 0.2832, 0.5], ["Pt", "2b", 0.5, 0, 0], ["Pt", "4h", 0.225, 0, 0.5]], "relaxed_in": "r²SCAN", "before_relaxation": {"source": "a calculated one from the Alexandria database", "space_group": "Cmmm", "cell": {"a": 7.24, "b": 8.731, "c": 4.332}, "sites": [["Nb", "2a", 0, 0, 0], ["Nb", "4e", 0.25, 0.25, 0], ["Nb", "4j", 0, 0.2799, 0.5], ["Pt", "2b", 0.5, 0, 0], ["Pt", "4h", 0.2308, 0, 0.5]]}}, "values": {"formation_energy_eV_per_atom": -0.508, "energy_above_hull_meV_per_atom": 75, "cohesive_energy_eV_per_atom": 6.66, "band_gap_eV": 0.0, "states_at_fermi_level_per_eV_per_atom": 0.7, "unenhanced_sommerfeld_coefficient_mJ_per_K2_per_mol_of_atoms": 1.64, "density_g_per_cm3": 12.97, "volume_Å3_per_atom": 16.81, "magnetic_order": "none", "formation_energy_with_spin_orbit_eV_per_atom": -0.504, "band_gap_with_spin_orbit_eV": 0.0, "states_at_fermi_level_with_spin_orbit_per_eV_per_atom": 0.69, "dimensions_of_bonding": 3, "is_polar": false, "nearest_neighbours_Å": {"Nb–Pt": 2.69, "Nb–Nb": 2.81}, "neighbours": {"Nb1": "4 Pt at 2.69 Å and 8 Nb (4 at 2.81 and 4 at 3.31 Å)", "Nb2": "8 Nb (6 at 2.81 and 2 at 3.50 Å) and 6 Pt (2 at 2.81 and 4 at 3.10 Å)", "Nb3": "6 Pt (2 at 2.71, 2 at 2.90 and 2 at 2.95 Å) and 8 Nb (4 at 2.81, 2 at 3.31 and 2 at 3.55 Å)", "Pt1": "8 Nb (4 at 2.81 and 4 at 2.90 Å) and 4 Pt at 2.91 Å [cuboctahedron]", "Pt2": "10 Nb at 2.69 to 3.10 Å and 3 Pt (2 at 2.91 and 1 at 3.15 Å)"}, "lowest_mixture_of_other_formulas": [{"formula": "Nb3Pt", "space_group": "Pm-3n", "share_of_atoms": 0.5, "formation_energy_eV_per_atom": -0.457, "structure_is_from": "the Materials Project"}, {"formula": "NbPt", "space_group": "P4/mmm", "share_of_atoms": 0.5, "formation_energy_eV_per_atom": -0.71, "structure_is_by_analogy": true}], "energy_above_that_mixture_meV_per_atom": 75}, "notes_on_the_results": {"notes": ["No lower state came from starting with parallel or opposed spins."]}, "run_times": {"relaxation_and_ground_state": ["The learned potential PET-MAD, first guess at the structure, which DFT may not use (8 atoms): 9 s on 4 vCPUs (AMD EPYC).", "r²SCAN single point, 8 runs (8 atoms): from 6 s (240 k-points, light settings) to 25 s (240 k-points, spin-polarised, light settings) on 4 vCPUs, summing to 1.9 min.", "r²SCAN single point, 3 runs (spin-polarised, light settings): from 4 s (8 atoms, 240 k-points) to 9 s (16 atoms, 128 k-points) on 16 vCPUs (AMD EPYC), summing to 18 s.", "r²SCAN single point (8 atoms, 240 k-points, spin-polarised, light settings): 3 s on one H100 GPU.", "r²SCAN relaxation, 2 runs (8 atoms): 18 s (686 k-points, 4 steps) and 55 s (288 k-points, 8 steps) on 4 vCPUs.", "r²SCAN single point with band energies (8 atoms, 336 k-points, bands at 275 k-points): 15 s on 4 vCPUs (AMD EPYC 9R45).", "r²SCAN single point with density of states (8 atoms, 175 k-points, 1,400-point k-mesh for the density of states): 15 s on 4 vCPUs (Intel Xeon Platinum 8259CL).", "r²SCAN+SOC single point with density of states (8 atoms, 175 k-points, 1,400-point k-mesh for the density of states): 17 s on 16 vCPUs (AMD EPYC).", "Together these used 24 vCPU-minutes and 3 s of an H100."]}}